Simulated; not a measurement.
{"formula": "BaPdPtSn2", "space_group": "P4/nmm", "property": "electric field gradients and quadrupole couplings", "method": {"name": "r²SCAN", "program": "our DFT code", "known_error": "These runs use's own PAW data, which differ from the ground state's."}, "notes": ["The gradients are for atoms at rest. Vzz is the tensor's principal value of largest size. A coupling is the size of eQVzz/h, for the isotope's tabulated quadrupole moment Q (Stone, IAEA, INDC(NDS)-0833, 2021). A site's number counts its element's sites in the structure's order.", "Spin–orbit coupling is left out, which can move the gradients at and beside Pt and Sn. In our tests it moved some heavy elements' by next to nothing, and Bi's in Bi₂Se₃ by over half.", "We haven't compared a gradient at Pt with measurement, so the known error doesn't cover it."], "caution": "Some of these results are doubtful; see the notes after them.", "values": {"sites": {"Ba": {"Vzz_1e21_V_per_m2": 2.28, "asymmetry": 0.0, "isotope": "137Ba", "quadrupole_coupling_size_MHz": 13.0, "highest_NQR_line_MHz": 6.52}, "Pd": {"Vzz_1e21_V_per_m2": 7.34, "asymmetry": 0.0, "isotope": "105Pd", "quadrupole_coupling_size_MHz": 117, "highest_NQR_line_MHz": 35.2}, "Pt": {"Vzz_1e21_V_per_m2": -2.18, "asymmetry": 0.0, "Vzz_axis": "along c (towards a neighbouring Sn)"}, "Sn1": {"Vzz_1e21_V_per_m2": -10.1, "asymmetry": 0.0}, "Sn2": {"Vzz_1e21_V_per_m2": -3.04, "asymmetry": 0.0}}}, "structure": {"origin_choice": 2, "cell": {"a": 4.802, "c": 10.542}, "sites": [["Ba", "2c", 0.25, 0.25, 0.2467], ["Pd", "2a", 0.75, 0.25, 0], ["Pt", "2c", 0.25, 0.25, 0.6249], ["Sn", "2b", 0.75, 0.25, 0.5], ["Sn", "2c", 0.25, 0.25, 0.8823]], "relaxed_in": "r²SCAN", "starting_structure": "a guess, made by putting other elements into another crystal's structure, and relaxing or resizing it with learned potentials"}, "ground_state": {"method": "r²SCAN", "program": "our DFT code", "energy_above_hull_meV_per_atom": 0, "magnetic_order": "none"}, "notes_on_the_results": {"notes": ["At Pt, a coarser mesh of k-points changes the gradient by 11%.", "By Löwdin's projections in our DFT code, Pt's d orbitals hold 9.07 electrons, and dxy + dx²−y² − (dxz + dyz)/2 − dz² is −0.06, with z along the axis of Vzz. These counts move charge from anions to cations, so they compare only between sites with like neighbours, and to about 0.03 electron. A positive imbalance makes Vzz more positive, but uneven p orbitals, which aren't counted, often outweigh it.", "The gradient at Pd and Pt is what is left of large parts that cancel. In our repeats of gradients over 0.3 × 10²¹ V/m² that passed our other checks, our DFT code's and VASP's sizes differed by over a quarter at 3 of 36 sites of Pd.", "At Ba, Pd, Sn1 and Sn2, a coarser mesh of k-points may change the gradient by up to a quarter, or by 0.04 × 10²¹ V/m² where it is small."]}, "run_times": {"this_property": ["Our DFT code, r²SCAN single point with electric field gradients (10 atoms, 1,620 k-points): 91 s on 4 vCPUs (Intel Xeon).", "Our DFT code, r²SCAN single point with electric field gradients on a coarser k-mesh as a check (10 atoms, 768 k-points): 42 s on 4 vCPUs (Intel Xeon).", "Our DFT code, r²SCAN single point (10 atoms, 384 k-points): 36 s on 4 vCPUs (AMD EPYC).", "Together these used 11 vCPU-minutes."]}}